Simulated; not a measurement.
{"step": "Rh(C2H4)2(acac)* → Rh(CH3C(O)CHC(CH2)O)(C2H4)2* + H*", "abbreviations": {"acac": "acetylacetonate, C5H7O2"}, "face": "Rh(100)", "about": "Part of a network of reactions for the thermal atomic layer deposition of Rh on itself. The slab was cut from the crystal at rev-vdW-DF2's lattice (a = 3.811 Å), and is 7.6 Å thick, with its lowest 60% of atoms held. In rev-vdW-DF2 its surface energy is 14% above that of the lowest face that was tried, (111). In rev-vdW-DF2's tests of this slab with Cl, CO and an adatom, a finer k-mesh than the energies' moved an energy of adsorption by up to 0.01 eV (0.6%), a wider cell (where the site was the same) by 0.007 eV (0.4%), and more held layers by 0.02 eV (1.1%), where the percentages are of those energies' mean size.", "method": "Plane-wave PAW DFT in our DFT code. rev-vdW-DF2 made the structures and vibrations, from starts that learned potentials proposed, and r²SCAN+rVV10, optB88-vdW and RPBE are single points on those structures. optB88-vdW is close kin to rev-vdW-DF2, so their agreement shows little, and RPBE has no dispersion, so it binds large fragments too weakly. A star marks what is adsorbed. Each fragment is alone in its cell on a clean face, where a film that grows is crowded and rough. Energies are electronic, with no zero-point energy unless they say so. The slab is Rh125, with its lowest 75 atoms held, in a cell of 1.82 nm² by 25 Å, with a dipole correction. Its k-mesh is 2×2 shifted for structures and 3×3 shifted for energies, which are extrapolated from a Gaussian smearing of 0.2 eV. Each energy had a search for lower electronic states. rev-vdW-DF2's also tested for a magnet, and the other methods have spin only where it found one. Wavenumbers are with the slab held still, so by the reduced mass the stretch of a bond to one of its atoms is too low, by up to about half where that atom is much the lighter. Reactants and products are each at their lowest found, and apart, from runs that aren't among those timed here. For a metal complex that any cycle doses, a whole silane, H2, O2, O3 and N2O, that is only among the forms in which it lands from the gas. Free molecules and solids were relaxed in rev-vdW-DF2 too, in cells and meshes of their own, and each method has one cutoff for them and the slab. Atoms count as bonded within 1.22 times the sum of their covalent radii plus 0.1 Å, and hollows of different stacking aren't told apart.", "search": "The learned potential PET-MAD began 18 scans and 40 guesses with the bonds half made, and refined the lowest, which it also tried at 24 other places. Another learned potential climbed from 32 copies of the lowest tops. DFT tried 3 of the lowest paths, and a lower one may exist. Moves between sites and conformers are taken to be faster than the step. One calculator jumped between all these structures, which is the likely cause of any warning on its trajectory's energy.", "known_errors": ["Against 15 barriers of small molecules on Ru, Rh, Ir and NiAl, derived from measurements (three are those of functionals that match molecular beams, one of them RPBE), the mean absolute error was 0.41 eV (46% of the mean size) in rev-vdW-DF2, 0.50 (55%) in r²SCAN+rVV10, 0.35 (39%) in optB88-vdW and 0.16 (18%) in RPBE. On average rev-vdW-DF2 put the 7 from the gas 0.56 eV (77%) too low, the 5 splittings on the surface 0.29 eV (31%) too low and the 3 recombinations 0.28 eV (22%) too high. In rev-vdW-DF2, 29 differences between them of over 0.2 eV (0.87 on average) were 58% off, and 86% had the right sign. So rev-vdW-DF2 missed our pass mark (0.2 eV and 25%, with differences under 50% off and 85% right in sign). RPBE met it. Trends between faces are barely tested. No measured case had a halogen, a precursor or a large ligand, or was on Mo or a silicide.", "In all 26 whole reactions that were checked against tabulated enthalpies (of metal halides, carbonyls and RuO₄), all four methods put the way from the gaseous precursor to the film too far uphill, by a mean 1.6 to 1.9 eV a molecule (47% to 57% of the mean size). Their spread doesn't show this error, and how it's shared among the steps is unknown.", "A random 162 steps were searched again on PET-MAD alone, about three times as hard and from another seed. In rev-vdW-DF2 its top was over 0.1 eV lower (about 14% of a typical barrier) in 24, and that much higher in 11. Only 10 of the lower ones were converged saddles that lead to the products, and those were at most 0.5 eV lower.", "As a test of the program alone, VASP made r²SCAN+rVV10 single points on the same structures for 1099 steps of smaller fragments without spin. Its barriers differed from our DFT code's by a mean 0.004 eV (0.6% of their mean size), and by at most 0.03."], "outcome": "The top is a saddle that was converged on DFT's forces, with a negative curvature along its mode. DFT relaxations from its two sides gave the structures before and after it. Those could stop at 0.05 eV/Å, so either may be a shelf and no true minimum.", "top_above_the_reactants_eV": {"rev-vdW-DF2": 0.56, "r²SCAN+rVV10": 0.5, "optB88-vdW": 0.63, "RPBE": 0.7, "range": "0.20 eV, 33% of their mean size (0.13 eV without RPBE)"}, "top_above_the_free_molecule_eV": {"rev-vdW-DF2": -2.49, "r²SCAN+rVV10": -3.24, "optB88-vdW": -2.34, "RPBE": 0.62, "range": "3.86 eV, 178% of their mean size (0.90 eV without RPBE)", "signs": "differ, but only by RPBE's"}, "reaction_energy_eV": {"rev-vdW-DF2": -0.5, "r²SCAN+rVV10": -0.6, "optB88-vdW": -0.47, "RPBE": -0.35, "range": "0.25 eV, 52% of their mean size (0.13 eV without RPBE)", "signs": "agree"}, "rates": {"about": "By transition-state theory, at kT/h over the highest in free energy of the top and the two sides, with no tunnelling, diffusion or count of equivalent paths. Where two fragments meet, a constant is per site, and is to be multiplied by both coverages. The adsorbate's atoms vibrate harmonically on a rigid slab, with imaginary modes and those under 50 cm⁻¹ raised to that, which understates the entropy of what is loosely bound.", "°C": [200, 300, 400], "forward": {"rev-vdW-DF2_zero_point_change_to_the_top_eV": -0.15, "rev-vdW-DF2_prefactor_over_the_top_at_300_°C_per_s": "3.0e+12", "log10_rate_constant_per_s": {"rev-vdW-DF2": [8.1, 8.9, 9.5], "r²SCAN+rVV10": [8.8, 9.4, 9.9], "optB88-vdW": [7.3, 8.3, 8.9], "RPBE": [6.6, 7.7, 8.5], "range": [2.2, 1.7, 1.4], "range_without_RPBE": [1.5, 1.1, 1.0]}}, "backward": {"rev-vdW-DF2_zero_point_change_to_the_top_eV": 0.04, "rev-vdW-DF2_prefactor_over_the_top_at_300_°C_per_s": "4.2e+11", "log10_rate_constant_per_s": {"rev-vdW-DF2": [0.0, 2.0, 3.4], "r²SCAN+rVV10": [-0.5, 1.6, 3.1], "optB88-vdW": [-0.5, 1.6, 3.1], "RPBE": [0.1, 2.1, 3.5], "range": [0.6, 0.5, 0.4], "range_without_RPBE": [0.5, 0.4, 0.3]}}, "from_the_gas": {"about": "Of an ideal gas that is trapped at every collision, and then either leaves or takes this step, on 15 sites a nm².", "collisions_per_site_and_s_at_10_Pa": [5000.0, 4600.0, 4200.0], "log10_chance_per_collision": {"rev-vdW-DF2": [0.0, 0.0, 0.0], "r²SCAN+rVV10": [0.0, 0.0, 0.0], "optB88-vdW": [0.0, 0.0, 0.0], "RPBE": [-12.0, -11.2, -10.6], "range": [12.0, 11.2, 10.6], "range_without_RPBE": [0.0, 0.0, 0.0]}}}, "in_rev-vdW-DF2": {"apart": {"Rh(C2H4)2(acac)*": "Rh to 4 Rh; C to 1 Rh (×3); H to 1 Rh; O to 1 Rh (×2); C to 2 Rh", "Rh(CH3C(O)CHC(CH2)O)(C2H4)2*": "Rh to 4 Rh; C to 2 Rh; H to 1 Rh; C to 1 Rh (×3); O to 2 Rh", "H*": "H to 2 Rh"}, "along_the_path": {"before": {"eV_against_the_top_on_the_structures_mesh": -0.55, "parting_C23–H25_Å": 1.1, "bonded": "Rh to 4 Rh; C to 1 Rh (×3); H to 1 Rh; O to 1 Rh (×2); C to 2 Rh"}, "top": {"eV_against_the_top_on_the_structures_mesh": 0.0, "parting_C23–H25_Å": 1.49, "bonded": "Rh to 4 Rh; C to 1 Rh (×5); H to 1 Rh; O to 1 Rh (×2); H to 2 Rh"}, "after": {"eV_against_the_top_on_the_structures_mesh": -0.68, "parting_C23–H25_Å": 3.16, "bonded": "Rh to 4 Rh; C to 1 Rh (×4); H to 1 Rh; O to 1 Rh (×2); C to 2 Rh; H to 2 Rh"}}, "at_the_top": {"bonds_to_the_slab_Å": {"Rh1–Rh(s)": [2.85, 2.97, 3.0, 3.09], "C8–Rh(s)": [2.21], "H10–Rh(s)": [1.82], "C18–Rh(s)": [2.24], "O19–Rh(s)": [2.06], "C20–Rh(s)": [2.21], "C22–Rh(s)": [2.15], "C23–Rh(s)": [2.25], "H25–Rh(s)": [1.77, 1.89], "O27–Rh(s)": [2.1]}, "own_bonds_Å": {"Rh1–C2": 2.12, "Rh1–C5": 2.12, "C2–C5": 1.42, "Rh1–C8": 2.19, "C8–H10": 1.19, "Rh1–C11": 2.09, "C8–C11": 1.42, "C14–C18": 1.51, "Rh1–O19": 2.14, "C18–O19": 1.37, "C18–C20": 1.43, "C20–C22": 1.46, "C22–C23": 1.45, "Rh1–O27": 2.21, "C22–O27": 1.35}, "bader_charge_e": -0.42, "bader_charges_e": {"Rh1": 0.62, "C2": -0.07, "C5": -0.1, "C8": -0.2, "C11": -0.06, "C14": 0.02, "C18": 0.49, "O19": -1.0, "C20": -0.08, "C22": 0.55, "C23": -0.08, "O27": -1.04}, "work_function_eV": {"clean": 5.37, "with_it": 4.37}, "d_band_centre_of_the_bonded_atoms_when_clean_eV": -1.69, "largest_move_of_a_slab_atom_Å": 0.24, "wavenumbers_cm-1": "630i 53 69 79 87 96 127 146 151 181 193 219 229 233 250 274 300 308 343 352 378 387 411 420 463 465 483 512 525 594 658 693 724 789 791 803 836 865 881 883 903 940 965 973 986 990 1019 1026 1086 1098 1173 1179 1180 1209 1242 1256 1267 1328 1342 1345 1398 1403 1409 1411 1439 1441 1468 1962 2875 2930 2973 3010 3013 3024 3033 3041 3053 3064 3095 3099 3114", "structure_Å": "Rh1 0.00 0.00 2.32; C2 0.33 -1.13 4.09; H3 0.63 -0.53 4.95; H4 -0.55 -1.77 4.26; C5 1.27 -1.50 3.09; H6 2.32 -1.20 3.19; H7 1.13 -2.44 2.55; C8 1.69 1.40 2.31; H9 2.64 0.92 2.55; H10 1.81 2.41 1.69; C11 0.78 1.62 3.39; H12 1.09 1.38 4.40; H13 0.03 2.42 3.31; C14 -3.32 -2.71 2.91; H15 -4.42 -2.73 2.95; H16 -2.97 -3.64 2.42; H17 -2.92 -2.71 3.94; C18 -2.82 -1.50 2.17; O19 -1.46 -1.52 1.99; C20 -3.58 -0.29 2.19; H21 -4.57 -0.36 2.65; C22 -3.05 1.07 2.11; C23 -3.95 2.18 2.39; H24 -4.91 1.96 2.84; H25 -4.41 2.97 1.20; H26 -3.45 3.07 2.78; O27 -1.73 1.36 2.09; Rh(s) -1.14 -1.19 -0.01; Rh(s) -1.15 1.58 0.08; Rh(s) 1.55 -1.17 0.04; Rh(s) 1.54 1.52 0.11; Rh(s) -3.83 -1.20 0.20; Rh(s) -3.94 1.58 0.22; Rh(s) -3.88 4.31 -0.02"}}, "notes": ["Whatever has over nine atoms other than H is in a wider cell than the rest. Each energy is taken against its own cell's clean slab."], "run_times": ["a search for a fragment's poses with the learned potential PET-MAD (152 atoms): 3,160 s on 16 vCPUs (AMD EPYC).", "a search for a step's saddles with the learned potential PET-MAD (152 atoms): 3,030 s on 16 vCPUs (Intel Xeon).", "rev-vdW-DF2 search for a saddle and its ends in our DFT code, with the learned potential PET-MAD choosing the steps, 2 runs (152 atoms): 1,694 to 4,030 s each on 16 vCPUs (AMD EPYC, Intel Xeon).", "rev-vdW-DF2 relaxation of a slab in our DFT code (125 atoms): 209 s on 16 vCPUs (Intel Xeon).", "a run of our DFT code that needed more memory, 2 runs (125 to 152 atoms): 359 to 912 s each on 16 vCPUs (Intel Xeon).", "rev-vdW-DF2 single point on a slab in our DFT code, with a search for lower electronic states, 2 runs (125 to 152 atoms): 496 to 1,073 s each on 32 vCPUs (Intel Xeon).", "r²SCAN+rVV10 single point on a slab in our DFT code, with a search for lower electronic states, 2 runs (125 to 152 atoms): 544 to 561 s each on 16 vCPUs (AMD EPYC, Intel Xeon).", "optB88-vdW single point on a slab in our DFT code, with a search for lower electronic states, 2 runs (125 to 152 atoms): 151 to 160 s each on 16 vCPUs (AMD EPYC).", "RPBE single point on a slab in our DFT code, with a search for lower electronic states, 2 runs (125 to 152 atoms): 185 to 285 s each on 16 vCPUs (AMD EPYC, Intel Xeon).", "rev-vdW-DF2 single point on a slab in our DFT code, with a search for lower electronic states (125 atoms): 210 s on 16 vCPUs (Intel Xeon).", "searches for saddles and their ends with a learned potential, and not DFT (152 atoms): 30 s on one shared H100.", "rev-vdW-DF2 force constants of an adsorbate by finite differences in our DFT code, 5 runs (152 atoms): 1,465 to 4,598 s each on 16 vCPUs (AMD EPYC, Intel Xeon)."]}